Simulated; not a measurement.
{"subject": "Diffusion of one Pt adatom on Cu(100) under 3% of biaxial tension", "series": ["Adatoms on Cu(100) under 3% of biaxial tension, in which the adatom changes", "Pt adatoms on Cu(100), under strain, in which the biaxial strain changes"], "substrate": "The cell has Cu₈₀ and one adatom, in 10.37 × 10.37 Å at 90°, and is 22.6 Å high. It was cut from the fcc crystal (a = 3.561 Å in r²SCAN+rVV10), with close-packed rows along x, and its lowest 32 atoms are held. The clean slab was relaxed in each semilocal method, also from one random shake, which found nothing lower by over 0.02 eV. No other reconstruction was tried, whatever the real face does.", "method": {"r²SCAN+rVV10": "Plane-wave PAW in the DFT code, with a cutoff of 570 eV (the middle of a smooth one), 3 × 3 k-points centred on Γ, Gaussian smearing of 0.15 eV extrapolated to zero, and a dipole correction. Sites and saddles were run without spin, unless a test of each found a lower magnetic state. Each site and saddle is converged to 0.03 eV/Å on DFT's own forces, and each saddle's DFT curvature along its path is negative or nearly zero, unless a doubt says otherwise. Forces had an SCF tolerance of 1e-6 eV an atom, which is looser than the default. Each energy had the default, and the program's search for lower electronic states.", "PBEsol": "Converged in the same way at its own lattice constant (+0.1%), with a cutoff of 420 eV. Its points began at r²SCAN+rVV10's, and it had no search of its own for other sites or paths.", "RPBE": "Converged in the same way at its own lattice constant (+3.2%), with a cutoff of 420 eV. Its points began at r²SCAN+rVV10's, and it had no search of its own for other sites or paths.", "search": "The learned potential PET-MAD-S v1.6.0, corrected to this case's 13 r²SCAN+rVV10 points, proposed the structures. From 5 unlike places it found 1 site and traced 1 path between sites, and 2 exchanges with one surface atom, of which DFT followed the lowest if it came within about 0.6 eV of the hops. Every energy here is DFT's, but which sites a saddle joins, and the stability of each point in other directions, rest on that corrected potential.", "left_out": "The energies have no zero-point or thermal part, and no spin–orbit coupling. The cell is neutral, and the surface has no defects but those named."}, "known_errors": ["No measurement on a strained, capped, alloyed or partly covered metal was compared. Against 87 measured barriers on flat faces, mostly of metals, r²SCAN+rVV10's median error is 26% (0.08 eV), more often too high than too low, which misses our mark of 20%. Between cases that share an adatom or a substrate and differ by over 0.1 eV, it has the right order in 169 of 186 pairs, with a mean error of 47% of the mean difference. The measurements have errors too, and those of different laboratories sometimes differ severalfold. On the 67 that all three have, the median errors are 25% in r²SCAN+rVV10, 26% in PBEsol and 19% in RPBE.", "Against 26 measured adsorption energies of metal atoms, nearly all on metals, r²SCAN+rVV10's median error is 26% (0.53 eV; always guessing the measured median gives 15%), and it binds too strongly in 21. That misses our mark of 10%.", "A harder search from other starts, begun on another potential, was made for 24 random cases of this sort. It changed none of 31 barriers by over 0.03 eV, and 2 more had a value in only one of the searches. Rearranged structures are only met by chance, and it met one over 0.1 eV below the usual search's lowest in 1 of those cases. In one its lowest site was 1.6 eV (20%) higher.", "In 15 random cases on flat metals, two more layers with a finer k-mesh and more vacuum changed barriers by a mean of 0.01 eV (2% of their mean size) and at most 0.03 eV, and adsorption energies by a mean of 0.04 eV (1% or less of their mean size) and at most 0.14 eV. In 1 case the larger cell gave no barrier. In one more the two cells' lowest sites were unlike structures, 2.8 eV apart.", "In 11 random cases on flat metals, a wider cell changed barriers by a mean of 0.01 eV (3% of their mean size) and at most 0.07 eV, and adsorption energies by a mean of 0.04 eV (1% of their mean size) and at most 0.11 eV. In one more the two cells' lowest sites were unlike structures, 1.1 eV apart."], "meanings": "An adsorption energy is from the clean slab and the free atom, and is negative where the atom binds. A barrier for hopping is the highest saddle on the lowest route that was found from the adatom's lowest site to a copy of it, less that site's energy. A structure counts as rearranged, and not as a site, if an atom of the slab has left its place, or if the adatom lies over 2 Å below where it would touch the slab from above (by covalent radii). In an exchange the adatom takes a surface atom's place, and that atom becomes the adatom. Its barrier also counts from the lowest site.", "energies_eV": {"barrier for hopping, in the easiest direction": {"r²SCAN+rVV10": 1.114, "PBEsol": 1.115, "RPBE": 0.981}, "barrier for exchange with a surface atom": {"r²SCAN+rVV10": 0.51, "PBEsol": 0.491, "RPBE": 0.455}, "adsorption energy": {"r²SCAN+rVV10": -5.502, "PBEsol": -5.685, "RPBE": -4.464}}, "agreement_between_methods": ["The barrier for hopping spans 0.134 eV among these 3 methods, or 13% of their mean size.", "The adsorption energy spans 1.221 eV among these 3 methods, or 23% of their mean size.", "Of the easiest hop and exchange, exchange is lower in r²SCAN+rVV10, PBEsol and RPBE.", "They agree on the sign of each energy that more than one of them gives."], "rates_per_second": {"about": "At 25, 100, 250 and 400 °C, for crossing one copy of that saddle from the site that its barrier counts from, by transition-state theory with no tunnelling or recrossing. Every method takes r²SCAN+rVV10's prefactors, which treat the adatom alone, on a held slab, as a quantum harmonic oscillator. The prefactors haven't been checked against measurements, and an error of 0.1 eV in a barrier changes a rate 49-fold at 25 °C and 5.6-fold at 400 °C.", "hopping, in the easiest direction": {"prefactor": "2.6e12, 2.6e12, 2.6e12, 2.6e12 (from vibrations of 3.0, 3.0 and 3.7 THz at the site, and 3.2 and 4.1 THz across the saddle)", "r²SCAN+rVV10": "3.9e-7, 2.4e-3, 4.8e1, 1.2e4", "PBEsol": "3.7e-7, 2.3e-3, 4.7e1, 1.2e4", "RPBE": "6.9e-5, 1.5e-1, 9.3e2, 1.2e5", "fastest_over_slowest": "1.8e2, 65, 20, 10"}, "exchange with a surface atom": {"prefactor": "2.6e12, 2.6e12, 2.6e12, 2.6e12 (assumed to be that for hopping in the easiest direction, so these rates may be tenfold off or more)", "r²SCAN+rVV10": "6.3e3, 3.4e5, 3.2e7, 4.0e8", "PBEsol": "1.3e4, 6.1e5, 4.9e7, 5.5e8", "RPBE": "5.3e4, 1.9e6, 1.1e8, 1.0e9", "fastest_over_slowest": "8.5, 5.5, 3.4, 2.6"}}, "routes_in_r²SCAN+rVV10": {"barrier for hopping, in the easiest direction": "Routes of this height span the whole plane. On the corrected potential one of them has 1 move, of 2.6 Å, and advances by (2.6, 0.0) Å.", "barrier for exchange with a surface atom": "On the corrected potential the Cu atom that is pushed out ends 3.8 Å from where the adatom was."}, "sites_and_saddles_in_r²SCAN+rVV10": {"lowest site": {"place": "a fourfold hollow", "nearest_neighbours_A": "4 Cu at 2.44", "height_over_the_clean_slab's_outermost_atom_A": 1.52, "most_displaced_atom_of_the_slab": "Cu, by 0.12 Å", "adatom's_Bader_charge_e": -0.58, "adatom's_Hirshfeld_moment_muB": 0.0, "change_in_the_work_function_eV": 0.07, "atoms_around_the_adatom_A": "Pt 0.00 0.00 0.00; Cu 1.38 1.38 -1.47; Cu 1.38 -1.38 -1.47; Cu -1.38 1.38 -1.47; Cu -1.38 -1.38 -1.47; Cu 0.00 0.00 -3.08; Cu 0.00 2.59 -3.16; Cu 2.59 0.00 -3.16; Cu 0.00 -2.59 -3.16; Cu -2.59 0.00 -3.16"}, "saddle of the hop": {"energy_over_the_lowest_site_eV": 1.114, "place": "a bridge", "nearest_neighbours_A": "2 Cu at 2.33", "height_over_the_clean_slab's_outermost_atom_A": 1.67, "most_displaced_atom_of_the_slab": "Cu, by 0.23 Å", "adatom's_Bader_charge_e": -0.52, "adatom's_Hirshfeld_moment_muB": 0.0, "change_in_the_work_function_eV": 0.09, "adatom's_rough_share_of_the_motion_along_the_path": 0.9, "atoms_around_the_adatom_A": "Pt 0.00 0.00 0.00; Cu 0.00 -1.50 -1.78; Cu 0.00 1.51 -1.78; Cu -2.51 -1.28 -1.57; Cu 2.51 -1.28 -1.58; Cu -2.51 1.29 -1.58; Cu 2.51 1.29 -1.58; Cu 1.30 0.00 -3.33; Cu -1.30 0.00 -3.33"}, "saddle of the exchange": {"energy_over_the_lowest_site_eV": 0.51, "nearest_neighbours_A": "1 Cu at 2.37, 2 Cu at 2.38, 1 Cu at 2.56, 1 Cu at 2.59", "height_over_the_clean_slab's_outermost_atom_A": 0.95, "most_displaced_atom_of_the_slab": "Cu, by 1.32 Å, with its neighbours 2 Cu at 2.29, 1 Pt at 2.37, 1 Cu at 2.42, 1 Cu at 2.56 Å", "adatom's_Bader_charge_e": -0.63, "adatom's_Hirshfeld_moment_muB": 0.0, "change_in_the_work_function_eV": 0.2, "adatom's_rough_share_of_the_motion_along_the_path": 0.46, "atoms_around_the_adatom_A": "Pt 0.00 0.00 0.00; Cu -1.67 -1.67 -0.26; Cu -1.00 1.95 -0.92; Cu 1.95 -1.00 -0.92; Cu 0.40 0.40 -2.49; Cu 1.73 1.73 -0.87; Cu -2.15 0.39 -2.50; Cu 0.39 -2.15 -2.50; Cu -0.80 -3.67 -0.95; Cu -3.68 -0.80 -0.95; Cu -2.16 -2.16 -2.57; Cu 3.00 0.43 -2.62; Cu 0.43 3.01 -2.62; Cu -3.52 1.75 -0.96; Cu 1.75 -3.52 -0.96"}, "end of the exchange": {"energy_over_the_lowest_site_eV": -0.51, "nearest_neighbours_A": "1 Cu at 2.45, 1 Cu at 2.55, 2 Cu at 2.56, 1 Cu at 2.57, 2 Cu at 2.59, 2 Cu at 2.68", "height_over_the_clean_slab's_outermost_atom_A": 0.11, "most_displaced_atom_of_the_slab": "Cu, by 2.48 Å, with its neighbours 1 Cu at 2.37, 2 Cu at 2.41, 1 Pt at 2.45 Å", "place": "in the place of the atom that it pushed out", "adatom's_Bader_charge_e": -0.68, "adatom's_Hirshfeld_moment_muB": 0.0, "change_in_the_work_function_eV": -0.05, "atoms_around_the_adatom_A": "Pt 0.00 0.00 0.00; Cu -1.40 -1.40 1.45; Cu 1.29 1.29 -1.78; Cu 1.28 -1.34 -1.77; Cu -1.34 1.28 -1.77; Cu -1.34 -1.34 -1.74; Cu 2.59 -0.03 -0.09; Cu -0.03 2.59 -0.09; Cu -2.68 -0.01 -0.05; Cu -0.01 -2.68 -0.05; Cu -0.03 -0.03 -3.46; Cu 2.57 2.57 -0.10; Cu 2.57 -2.63 -0.10; Cu -2.63 2.57 -0.10; Cu -2.68 -2.68 -0.08"}}, "clean_surface": {"work_function_eV": {"r²SCAN+rVV10": 4.54, "PBEsol": 4.58, "RPBE": 4.27}, "top_layer's_d_band_centre_from_the_Fermi_level_eV": {"r²SCAN+rVV10": {"Cu": -2.43}}}, "free_atom": {"moment_muB": {"r²SCAN+rVV10": 2.0, "PBEsol": 2.0, "RPBE": 2.0}, "has_fractional_occupations_in": ["PBEsol"]}, "run_times": ["r²SCAN+rVV10 relaxation of a bulk metal in the DFT code (1 atoms): 8 s on 8 vCPUs (AMD EPYC).", "r²SCAN+rVV10 relaxation of a clean slab (80 atoms): 387 s on 16 vCPUs (AMD EPYC).", "search for sites and paths on the learned potential PET-MAD-S v1.6.0 (81 atoms): 126 s on 8 vCPUs (Intel Xeon).", "r²SCAN+rVV10 single points that steer the search in the DFT code, 4 runs (81 atoms): 318 to 945 s each on 16 vCPUs (Intel Xeon).", "search for sites and paths on the learned potential PET-MAD-S v1.6.0, corrected to the DFT points so far, 2 runs (81 atoms): 232 to 305 s each on 8 vCPUs (AMD EPYC, Intel Xeon).", "r²SCAN+rVV10 points that settle a minimum, and its search for lower states, in the DFT code, 2 runs (81 atoms): 774 to 2,176 s each on 16 vCPUs (Intel Xeon).", "r²SCAN+rVV10 points that settle a saddle, and its search for lower states, in the DFT code, 2 runs (81 atoms): 964 to 1,500 s each on 16 vCPUs (Intel Xeon).", "r²SCAN+rVV10 single point of a clean slab, with the search for lower states, in the DFT code (80 atoms): 1,143 s on 16 vCPUs (Intel Xeon).", "r²SCAN+rVV10 states of a free atom in the DFT code (1 atoms): 323 s on 8 vCPUs (AMD EPYC).", "r²SCAN+rVV10 single points for the adatom's vibrations in the DFT code, 2 runs (81 atoms): 362 to 489 s each on 16 vCPUs (AMD EPYC, Intel Xeon 6975P-C).", "PBEsol relaxation of a bulk metal in the DFT code (1 atoms): 7 s on 8 vCPUs (AMD EPYC).", "PBEsol relaxation of a clean slab, 2 runs (80 atoms): 22 to 308 s each on 16 vCPUs (AMD EPYC).", "PBEsol single point of a clean slab, with the search for lower states, in the DFT code (80 atoms): 300 s on 16 vCPUs (AMD EPYC).", "PBEsol states of a free atom in the DFT code (1 atoms): 16 s on 8 vCPUs (AMD EPYC).", "PBEsol points that settle a minimum, and its search for lower states, in the DFT code (81 atoms): 258 s on 16 vCPUs (Intel Xeon).", "PBEsol points that settle a saddle, and its search for lower states, in the DFT code, 2 runs (81 atoms): 325 to 450 s each on 16 vCPUs (AMD EPYC, Intel Xeon).", "RPBE relaxation of a bulk metal in the DFT code (1 atoms): 6 s on 8 vCPUs (AMD EPYC).", "RPBE relaxation of a clean slab, 2 runs (80 atoms): 18 to 238 s each on 16 vCPUs (AMD EPYC).", "RPBE single point of a clean slab, with the search for lower states, in the DFT code (80 atoms): 323 s on 16 vCPUs (AMD EPYC).", "RPBE states of a free atom in the DFT code (1 atoms): 24 s on 8 vCPUs (AMD EPYC).", "RPBE points that settle a minimum, and its search for lower states, in the DFT code (81 atoms): 315 s on 16 vCPUs (Intel Xeon).", "RPBE points that settle a saddle, and its search for lower states, in the DFT code, 2 runs (81 atoms): 513 to 705 s each on 16 vCPUs (Intel Xeon)."]}